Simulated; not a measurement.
{"material": "amorphous Ge₁₂Se₈₈", "nominal_atomic_percent": {"Ge": 12.0, "Se": 88.0}, "how_its_cells_were_made": "A learned potential (a NEP) cooled 6 melts of about 100 atoms (starting temperature 1200 K) at 0.7 K/ps, under 0.3 GPa, and another, PET-MAD, annealed them. VASP, in r²SCAN+rVV10 without spin, then relaxed each glass's atoms and volume at 0 K. The melts were cooled under a load, which was chosen to bring six trial glasses near their measured densities. So fast a quench leaves more disorder than a real glass has, and the composition may really crystallise or unmix.", "cell": "Number 6 of 6. One cell's values scatter about the glass's.", "atoms_in_the_cell": {"Ge": 12, "Se": 88}, "structure": {"method": "A learned potential's quench, last relaxed in r²SCAN+rVV10 by our DFT code.", "cubic_cell_side_angstrom": 14.597, "positions_angstrom": {"Ge": [[1.77, 9.62, 4.07], [5.44, 1.57, 3.19], [14.18, 12.19, 3.05], [10.58, 2.87, 12.97], [5.8, 12.01, 7.77], [1.96, 2.61, 2.85], [13.38, 5.16, 12.55], [9.81, 14.25, 11.83], [9.13, 13.69, 7.93], [9.5, 2.89, 1.2], [0.96, 4.2, 0.46], [10.67, 7.25, 6.85]], "Se": [[8.17, 1.08, 8.82], [5.11, 6.53, 11.86], [12.12, 2.41, 7.83], [13.95, 5.92, 0.14], [1.95, 7.93, 5.78], [14.27, 2.94, 12.36], [11.7, 2.52, 0.41], [5.35, 1.03, 5.5], [1.81, 12.44, 10.3], [1.85, 3.66, 12.91], [11.03, 5.09, 12.24], [13.64, 9.33, 6.56], [9.65, 14.01, 5.63], [1.19, 14.33, 11.61], [13.45, 0.11, 5.61], [0.32, 9.37, 8.52], [0.09, 2.22, 1.46], [2.62, 7.95, 0.41], [9.24, 6.82, 10.13], [11.23, 1.46, 11.21], [1.39, 2.95, 5.12], [5.56, 6.94, 6.57], [5.04, 5.36, 13.97], [14.04, 11.04, 11.98], [13.07, 14.28, 3.32], [2.56, 4.8, 2.1], [3.01, 10.01, 14.13], [4.58, 0.64, 12.84], [10.82, 12.33, 10.89], [11.87, 8.35, 12.98], [11.52, 5.07, 3.14], [4.27, 13.58, 5.01], [7.63, 0.19, 10.96], [4.83, 13.95, 8.7], [0.14, 8.94, 2.43], [8.31, 8.56, 8.9], [3.72, 2.56, 8.67], [2.6, 13.38, 8.32], [3.93, 7.0, 4.85], [14.01, 9.21, 13.49], [11.29, 12.15, 14.39], [13.1, 13.72, 0.18], [3.97, 9.77, 3.09], [7.22, 3.96, 5.03], [8.32, 2.67, 13.73], [14.18, 6.55, 10.76], [9.36, 5.06, 2.19], [9.18, 10.77, 3.79], [12.97, 7.08, 6.26], [4.54, 9.98, 7.78], [7.98, 9.13, 5.01], [13.16, 10.13, 10.04], [10.36, 9.3, 7.99], [1.92, 6.63, 11.2], [2.47, 14.35, 13.54], [9.38, 7.27, 4.81], [10.63, 11.91, 5.22], [9.82, 5.46, 8.27], [7.98, 11.73, 8.63], [5.1, 3.04, 10.53], [8.97, 9.78, 0.43], [3.44, 0.92, 2.11], [9.61, 13.74, 14.17], [12.86, 10.2, 3.13], [7.43, 9.0, 13.4], [8.97, 1.28, 2.88], [0.67, 4.46, 7.98], [7.43, 10.69, 11.76], [6.3, 5.07, 10.49], [3.41, 11.41, 1.57], [5.74, 4.6, 6.72], [1.2, 11.82, 4.77], [4.88, 7.18, 0.79], [11.31, 13.31, 8.8], [7.05, 0.27, 1.99], [13.09, 4.32, 8.81], [5.42, 11.81, 12.02], [1.53, 2.72, 9.39], [1.1, 0.74, 5.84], [6.0, 13.56, 13.57], [10.6, 3.08, 6.19], [6.02, 12.08, 5.4], [2.4, 8.99, 11.07], [11.8, 2.99, 4.11], [0.34, 12.39, 0.77], [4.51, 9.18, 10.03], [5.91, 3.9, 3.06], [10.62, 8.12, 0.34]]}}, "density": {"method": "The volume that VASP's r²SCAN+rVV10 gave after the learned potential's quench.", "known_error": "It was about 4% under the measured density in 32 chalcogenide glasses and films.", "g_per_cm3": 4.18}, "thermal_conductivity": {"method": "Calculated by the harmonic theory of Allen and Feldman, in r²SCAN+rVV10 without spin, by our plane-wave PAW DFT code. That relaxed the cell's atoms again at its volume, to 0.003 eV/Å, and found its force constants by perturbation theory, at 300 eV and Γ. They were interpolated to 4×4×4 wavevectors, with the long-ranged forces of the Born charges. A mode's diffusivity sums its couplings to the others by the heat flux, and we gave that sum's delta function a Gaussian's standard deviation of 0.36 meV, which is four spacings of the lower half of the modes. The modes have Bose–Einstein statistics, and the structure is frozen at every temperature. Anharmonicity, the long free paths of sound waves, any electrons' heat and a film's interfaces are left out.", "known_error": "It usually reads low, and it failed its check on changes. For about 35 chalcogenide glasses and films at room temperature, it gave a median of about 0.75 of the measured value, and 0.6 to 1.15 for eight in ten. Most bulk selenides read about 0.7, as did Ge₂Sb₂Te₅, the best-measured film, while one laboratory's films and two Te-rich glasses mostly read high. It followed the changes among bulk Ge–Ga–Se glasses, but among like tellurides it did worse than assuming none. Other temperatures are unchecked, and many such glasses soften or crystallise below 600 K.", "at_300_k_w_per_m_k": 0.127, "along_x_y_and_z_at_300_k_w_per_m_k": [0.121, 0.13, 0.13], "by_temperature_w_per_m_k": {"100 K": 0.117, "150 K": 0.123, "200 K": 0.125, "250 K": 0.126, "300 K": 0.127, "400 K": 0.128, "500 K": 0.128, "600 K": 0.128}}, "dielectric_response": {"method": "Perturbation theory in r²SCAN+rVV10 by our DFT code, on one shifted k-point, with the ions' part from the harmonic modes at Γ. One soft mode can dominate that part in a cell.", "known_error": "These weren't checked against measurements, and defect levels in a quenched cell's gap can inflate them. In 99 chalcogenide cells the electronic constant was a median 6% above that of a method in VASP, and the static one 9%.", "electronic_dielectric_constant": 6.66, "static_dielectric_constant": 7.98, "mean_born_charges_e": {"Ge": 2.31, "Se": -0.32}}, "run_times": ["r²SCAN+rVV10 relaxation, perturbation theory with a field and Allen–Feldman sums in our DFT code (100 atoms): 1,352 s on 16 vCPUs (AMD EPYC)."]}